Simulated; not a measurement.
{"molecule": "YH(vinyl)2", "what": "How hydridodivinylyttrium ionises, takes up an electron and breaks into ions, in the gas", "formula": "C4H7Y", "ligands": {"vinyl": "vinyl"}, "about": "Each species is calculated as one molecule in vacuum, in its lowest form found. Molecules are chosen to fill series, and some have never been made.", "note": "YH(vinyl)2 has 2 further Y–C contacts at a bonding distance (2.62 Å) and 2 further Y–H contacts at a bonding distance (2.32, 2.33 Å).", "series": ["The ions of MH(vinyl)2, in the gas", "The ions of YHX2, in the gas", "The ions of YH₃₋ₙ(vinyl)ₙ, in the gas", "Ions by the loss of H from MH(vinyl)2, in the gas", "Ions by the loss of H from YHX2, in the gas", "Ions by the loss of vinyl from MH(vinyl)2, in the gas", "Ions by the loss of X from YHX2, in the gas"], "method": {"program": "PySCF 2.15.1, with density fitting. Our own code converges most of its orbitals, by direct minimisation, moves the atoms, and does some of its sums in a faster order.", "structures": "Relaxed in ωB97X-D3(BJ) and def2-TZVP (def2-SVP on C and H past 12 atoms), with core potentials beyond Kr, and with diffuse s and p functions for an anion. Differences of its forces gave the harmonic vibrations. Hirshfeld's charges and spins rest on spherical, spin-restricted Hartree–Fock atoms in their ground configurations, with fractional fillings.", "search": "A neutral's shapes, conformers and spins were searched with the learned potential OrbMol-v2, and then with DFT. Each ion was relaxed in its likely spins, first in def2-SVP, from the neutral's structure, from forms that the potential proposed and, with up to 8 atoms, from stretched and bent ones. It's the lowest form that any start reached, even if its bonds changed. Other isomers weren't searched for, and may lie lower. For YH(vinyl)⁻, a low form with other bonds that the search had passed over was then tried in ωB97M-V. Whatever its spin, such a further form is given only if, with the shared terms, it's over 0.05 eV below the first in ωB97M-V, and below it in another functional too.", "energies": "Differences of single points on those structures, with all electrons and scalar relativity (X2C), in x2c-TZVPPall with diffuse s, p and d functions (on H, x2c-TZVPall with a diffuse s). Each electronic state is the lowest found in ωB97X-D3(BJ), and the other methods start from it. Open shells are unrestricted, and so is a singlet where that was found to lower it. The main method is ωB97M-V, whose VV10 term is added after convergence, and B2GP-PLYP is a double hybrid. Each species has the spin that is lowest in ωB97M-V, unless all three other functionals put another lower. PBE0, and r²SCAN more so, tend to spread a hole or an extra electron too widely, which makes such ions too stable. An anion counts only if it holds its electron, in ωB97M-V and at its own structure, since the energy of one that doesn't depends on the basis.", "CCSD(T)": "On BHandHLYP's determinant of the same state, in x2c-QZVPPall with diffuse s to f functions (on H, x2c-TZVPPall with diffuse s and p). The empty orbitals are cut to the natural ones with fillings over about 10⁻⁴, and MP2 adds the rest. The valence is correlated, with the outer core of groups 1 to 12 and the filled d shell of groups 13 and 14. It isn't extrapolated to a complete basis.", "shared_terms": "Every method's value includes the same spin–orbit shift, from two-component X2C with Boettger's screening, in a split-valence basis, with 30% exact and 70% non-collinear Slater exchange, whose spin part is scaled where a transition metal's spin would otherwise change. In tests that scaling itself lowered a state by up to 0.14 eV (2% of an ionisation energy), and which states had it isn't recorded. The shift can also miss much of a degenerate level's lowering, which matters most in small radicals of heavy metals. Adiabatic values and thresholds are for 0 K, with the same unscaled zero-point energies. Vertical ones have none. An affinity is positive where the anion lies below the neutral.", "neutrals_whose_search_was_refined_in_PBE0-D3(BJ)_in_dft": ["YH(vinyl)2", "Y(vinyl)2", "C2H3"]}, "checks_against_measurements": ["On 24 measured vertical ionisation energies of transition metals' compounds (d⁰ and d¹⁰ halides and oxides, metallocenes and two carbonyls), ωB97M-V is off by a mean of 0.22 eV (2.3%), which passes the limit of 5% that was set beforehand, as do its trends. It had no case like this one, so this counts as unchecked.", "On 23 measured adiabatic ionisation energies of transition metals' compounds (small oxides, carbonyls, Cp compounds and three monofluorides), ωB97M-V is off by a mean of 0.22 eV (2.9%), which passes the limit of 5% that was set beforehand, as do its trends. It had no case like this one, so this counts as unchecked.", "On 36 measured adiabatic electron affinities of transition metals' compounds (mostly oxides and carbonyls, with only two halides), ωB97M-V is off by a mean of 0.20 eV (9.8%), which passes the limit of 12% that was set beforehand, as do its trends. It had no case like this one, so this counts as unchecked.", "On 14 measured vertical detachment energies (two thirds of them of metal halides' closed-shell anions), ωB97M-V is off by a mean of 0.13 eV (2.7%), but that is too few to judge. It gave no value for 1 more. Its mean signed error is -2.0%, and its largest is 0.22 eV. Its differences between related molecules are 17% off, and 5 of the 5 that are clearly not zero have the right sign. The other methods' mean errors are PBE0-D3(BJ) 11.1% on 14, r²SCAN-D4 15.0% on 14, B2GP-PLYP-D3(BJ) 5.4% on 14, CCSD(T) 1.2% on 14.", "On 16 measured thresholds of dissociative ionisation (of halomethanes, three hydrides and three carbonyls), ωB97M-V is off by a mean of 0.25 eV (2.1%), which passes the limit of 3% that was set beforehand, as do its trends. It had no case like this one, so this counts as unchecked.", "Vertical affinities and the other thresholds have no check of their own."], "check_of_the_search": "120 of these molecules, of up to 25 atoms, were drawn at random and calculated again from other starts, with twice the search. Of 63 main-group ones, 59 kept their ionisation energies and adiabatic affinity within 0.05 eV (about 0.5% of an ionisation energy), and in 1 a value changed by over 0.2 eV or only one search found the ion. Of 57 with a transition metal, 54 kept their ionisation energies and adiabatic affinity within 0.05 eV (about 0.5% of an ionisation energy), and in none a value changed by over 0.2 eV or only one search found the ion.", "check_in_a_second_code": "Psi4 1.11 repeated ωB97M-V's single points for 56 small molecules drawn at random, from its own first guess and with no search for the electronic state. Of 99 adiabatic ionisation energies and affinities, 88 agree within 0.02 eV (about 0.2% of an ionisation energy, or 1% of an affinity), and 9 differ by over 0.1 eV. In 8 of those Psi4's total energies are the higher, as they would be if it stopped in a higher state. The median difference is 0.3 meV. ", "ionisation": {"vertical_ionisation_energy": {"eV": {"ωB97M-V": 9.0, "PBE0-D3(BJ)": 8.54, "r²SCAN-D4": 8.27, "B2GP-PLYP-D3(BJ)": 8.83, "CCSD(T)": 8.91}, "agreement": "They agree on its sign, and span 0.73 eV (8% of ωB97M-V's).", "of_which_eV": {"spin–orbit": 0.0}}, "adiabatic_ionisation_energy": {"the_ion_is": "rearranged", "eV": {"ωB97M-V": 5.57, "PBE0-D3(BJ)": 5.22, "r²SCAN-D4": 5.27, "B2GP-PLYP-D3(BJ)": 5.5, "CCSD(T)": 5.65}, "agreement": "They agree on its sign, and span 0.43 eV (8% of ωB97M-V's).", "of_which_eV": {"zero-point": 0.15, "spin–orbit": 0.0}}, "the_ion's_relaxation_from_the_neutral's_structure_in_ωB97M-V_eV": -3.57, "the_orbital_that_is_emptied_in_ωB97M-V": {"percent_on": {"H 1s": 48, "C 2p": 30, "Y 4d": 11}, "rms_radius_Å": 2.1, "without_that_electron_it_is_a": "doublet"}, "notes": ["YH(vinyl)2⁺ has 1 new C–C contact at a bonding distance (1.43 Å).", "A spectrum is unlikely to show the adiabatic value, since that form is so unlike the neutral, and a barrier may lie between them.", "In the search's def2-SVP, the lowest form with the neutral's bonds is a doublet 2.8 eV higher, which may not be a minimum."]}, "attachment": {"vertical_electron_affinity": {"eV": {"ωB97M-V": 0.14, "PBE0-D3(BJ)": 0.35, "r²SCAN-D4": 0.41, "B2GP-PLYP-D3(BJ)": 0.22, "CCSD(T)": 0.26}, "agreement": "They agree on its sign, and span 0.27 eV (193% of ωB97M-V's).", "of_which_eV": {"spin–orbit": 0.0}}, "adiabatic_electron_affinity": {"eV": {"ωB97M-V": 0.38, "PBE0-D3(BJ)": 0.57, "r²SCAN-D4": 0.6, "B2GP-PLYP-D3(BJ)": 0.5, "CCSD(T)": 0.56}, "agreement": "They agree on its sign, and span 0.22 eV (58% of ωB97M-V's).", "of_which_eV": {"zero-point": 0.03, "spin–orbit": 0.0}}, "anion's_vertical_detachment_energy": {"eV": {"ωB97M-V": 0.58, "PBE0-D3(BJ)": 0.74, "r²SCAN-D4": 0.75, "B2GP-PLYP-D3(BJ)": 0.69, "CCSD(T)": 0.74}, "agreement": "They agree on its sign, and span 0.17 eV (29% of ωB97M-V's).", "of_which_eV": {"spin–orbit": 0.0}}, "the_ion's_relaxation_from_the_neutral's_structure_in_ωB97M-V_eV": -0.21, "the_extra_electron's_orbital_in_the_relaxed_anion_in_ωB97M-V": {"percent_on": {"Y 5s": 36, "Y 4d": 29, "beyond the free atoms' filled and partly filled shells": 27}, "rms_radius_Å": 2.7, "without_that_electron_it_is_a": "singlet"}}, "breaking": {"a_threshold_is": "The least energy that an electron has to bring, for two parts at rest in their lowest forms. An ion can appear later than that, since no barrier or rate of breaking is calculated, and attachment happens only at the molecule's resonances, which aren't calculated either. A negative threshold means that the step gives out energy. To break a bond into neutrals or an ion pair, an electron usually has to excite the molecule first, which can take several eV more than the energy given. Only the breaks that are listed were calculated, and another, such as one within a ligand or the loss of H2 or HX, may need less.", "breaks": [{"parts": [{"species": "Y(vinyl)2", "name": "divinylyttrium", "spins": {"Y(vinyl)2": "doublet", "Y(vinyl)2⁺": "singlet", "Y(vinyl)2⁻": "singlet"}, "in_ωB97M-V_eV": {"adiabatic ionisation energy": 5.26, "adiabatic electron affinity": 0.7}, "notes": ["Y(vinyl)2 has 2 further Y–C contacts at a bonding distance (2.63, 2.67 Å) and 2 further Y–H contacts at a bonding distance (2.35, 2.39 Å)."]}, {"species": "H", "name": "hydrogen atom", "spins": {"H": "doublet", "H⁺": "singlet", "H⁻": "singlet"}, "in_ωB97M-V_eV": {"adiabatic ionisation energy": 13.45, "adiabatic electron affinity": 0.76}}], "thresholds": [{"bond dissociation energy at 0 K": "YH(vinyl)2 → Y(vinyl)2 + H", "eV": {"ωB97M-V": 3.2, "PBE0-D3(BJ)": 2.96, "r²SCAN-D4": 3.01, "B2GP-PLYP-D3(BJ)": 3.02, "CCSD(T)": 3.11}, "agreement": "They agree on its sign, and span 0.24 eV (8% of ωB97M-V's).", "of_which_eV": {"zero-point": -0.14, "spin–orbit": 0.0}}, {"dissociative ionisation": "e⁻ + YH(vinyl)2 → Y(vinyl)2⁺ + H + 2 e⁻", "eV": {"ωB97M-V": 8.46, "PBE0-D3(BJ)": 8.25, "r²SCAN-D4": 8.28, "B2GP-PLYP-D3(BJ)": 8.35, "CCSD(T)": 8.49}, "agreement": "They agree on its sign, and span 0.24 eV (3% of ωB97M-V's).", "of_which_eV": {"zero-point": -0.12, "spin–orbit": 0.0}, "dissociation_energy_of_YH(vinyl)2⁺_into_these_in_ωB97M-V_eV": 2.89}, {"dissociative ionisation": "e⁻ + YH(vinyl)2 → Y(vinyl)2 + H⁺ + 2 e⁻", "eV": {"ωB97M-V": 16.65, "PBE0-D3(BJ)": 16.59, "r²SCAN-D4": 16.62, "B2GP-PLYP-D3(BJ)": 16.59, "CCSD(T)": 16.71}, "agreement": "They agree on its sign, and span 0.12 eV (1% of ωB97M-V's).", "of_which_eV": {"zero-point": -0.14, "spin–orbit": 0.0}, "dissociation_energy_of_YH(vinyl)2⁺_into_these_in_ωB97M-V_eV": 11.08}, {"dissociative attachment": "e⁻ + YH(vinyl)2 → Y(vinyl)2⁻ + H", "eV": {"ωB97M-V": 2.5, "PBE0-D3(BJ)": 2.36, "r²SCAN-D4": 2.51, "B2GP-PLYP-D3(BJ)": 2.32, "CCSD(T)": 2.21}, "agreement": "They agree on its sign, and span 0.30 eV (12% of ωB97M-V's).", "of_which_eV": {"zero-point": -0.18, "spin–orbit": 0.0}, "dissociation_energy_of_YH(vinyl)2⁻_into_these_in_ωB97M-V_eV": 2.88}, {"dissociative attachment": "e⁻ + YH(vinyl)2 → Y(vinyl)2 + H⁻", "eV": {"ωB97M-V": 2.44, "PBE0-D3(BJ)": 2.37, "r²SCAN-D4": 2.33, "B2GP-PLYP-D3(BJ)": 2.51, "CCSD(T)": 2.39}, "agreement": "They agree on its sign, and span 0.18 eV (7% of ωB97M-V's).", "of_which_eV": {"zero-point": -0.14, "spin–orbit": 0.0}, "dissociation_energy_of_YH(vinyl)2⁻_into_these_in_ωB97M-V_eV": 2.82}, {"ion pair": "e⁻ + YH(vinyl)2 → Y(vinyl)2⁺ + H⁻ + e⁻", "eV": {"ωB97M-V": 7.7, "PBE0-D3(BJ)": 7.67, "r²SCAN-D4": 7.6, "B2GP-PLYP-D3(BJ)": 7.84, "CCSD(T)": 7.77}, "agreement": "They agree on its sign, and span 0.24 eV (3% of ωB97M-V's).", "of_which_eV": {"zero-point": -0.12, "spin–orbit": 0.0}}]}, {"parts": [{"species": "YH(vinyl)", "name": "hydrido(vinyl)yttrium", "spins": {"YH(vinyl)": "doublet", "YH(vinyl)⁺": "singlet", "YH(vinyl)⁻": "singlet"}, "in_ωB97M-V_eV": {"adiabatic ionisation energy": 5.63, "adiabatic electron affinity": 0.72}, "notes": ["YH(vinyl) has 1 further Y–C contact at a bonding distance (2.62 Å) and 1 further Y–H contact at a bonding distance (2.34 Å)."]}, {"species": "C2H3", "name": "vinyl radical", "spins": {"C2H3": "doublet", "C2H3⁺": "singlet", "C2H3⁻": "singlet"}, "in_ωB97M-V_eV": {"adiabatic ionisation energy": 8.45, "adiabatic electron affinity": 0.7}}], "thresholds": [{"bond dissociation energy at 0 K": "YH(vinyl)2 → YH(vinyl) + C2H3", "eV": {"ωB97M-V": 3.63, "PBE0-D3(BJ)": 3.4, "r²SCAN-D4": 3.31, "B2GP-PLYP-D3(BJ)": 3.56, "CCSD(T)": 3.58}, "agreement": "They agree on its sign, and span 0.32 eV (9% of ωB97M-V's).", "of_which_eV": {"zero-point": -0.11, "spin–orbit": 0.0}}, {"dissociative ionisation": "e⁻ + YH(vinyl)2 → YH(vinyl)⁺ + C2H3 + 2 e⁻", "eV": {"ωB97M-V": 9.26, "PBE0-D3(BJ)": 9.09, "r²SCAN-D4": 9.0, "B2GP-PLYP-D3(BJ)": 9.26, "CCSD(T)": 9.3}, "agreement": "They agree on its sign, and span 0.30 eV (3% of ωB97M-V's).", "of_which_eV": {"zero-point": -0.09, "spin–orbit": 0.0}, "dissociation_energy_of_YH(vinyl)2⁺_into_these_in_ωB97M-V_eV": 3.69}, {"dissociative ionisation": "e⁻ + YH(vinyl)2 → YH(vinyl) + C2H3⁺ + 2 e⁻", "eV": {"ωB97M-V": 12.08, "PBE0-D3(BJ)": 12.1, "r²SCAN-D4": 12.06, "B2GP-PLYP-D3(BJ)": 12.13, "CCSD(T)": 12.2}, "agreement": "They agree on its sign, and span 0.14 eV (1% of ωB97M-V's).", "of_which_eV": {"zero-point": -0.16, "spin–orbit": 0.0}, "dissociation_energy_of_YH(vinyl)2⁺_into_these_in_ωB97M-V_eV": 6.51}, {"dissociative attachment": "e⁻ + YH(vinyl)2 → YH(vinyl)⁻ + C2H3", "eV": {"ωB97M-V": 2.91, "PBE0-D3(BJ)": 2.75, "r²SCAN-D4": 2.64, "B2GP-PLYP-D3(BJ)": 2.8, "CCSD(T)": 2.62}, "agreement": "They agree on its sign, and span 0.29 eV (10% of ωB97M-V's).", "of_which_eV": {"zero-point": -0.16, "spin–orbit": -0.01}, "dissociation_energy_of_YH(vinyl)2⁻_into_these_in_ωB97M-V_eV": 3.29}, {"dissociative attachment": "e⁻ + YH(vinyl)2 → YH(vinyl) + C2H3⁻", "eV": {"ωB97M-V": 2.93, "PBE0-D3(BJ)": 2.88, "r²SCAN-D4": 2.85, "B2GP-PLYP-D3(BJ)": 2.96, "CCSD(T)": 2.91}, "agreement": "They agree on its sign, and span 0.11 eV (4% of ωB97M-V's).", "of_which_eV": {"zero-point": -0.13, "spin–orbit": 0.0}, "dissociation_energy_of_YH(vinyl)2⁻_into_these_in_ωB97M-V_eV": 3.31}, {"ion pair": "e⁻ + YH(vinyl)2 → YH(vinyl)⁺ + C2H3⁻ + e⁻", "eV": {"ωB97M-V": 8.56, "PBE0-D3(BJ)": 8.57, "r²SCAN-D4": 8.54, "B2GP-PLYP-D3(BJ)": 8.66, "CCSD(T)": 8.64}, "agreement": "They agree on its sign, and span 0.12 eV (1% of ωB97M-V's).", "of_which_eV": {"zero-point": -0.11, "spin–orbit": 0.0}}]}], "notes": ["In ωB97M-V the lowest dissociative ionisation here is e⁻ + YH(vinyl)2 → Y(vinyl)2⁺ + H + 2 e⁻, at 8.46 eV. It's the lowest in the other methods too.", "In ωB97M-V the lowest dissociative attachment here is e⁻ + YH(vinyl)2 → Y(vinyl)2 + H⁻, at 2.44 eV. Another is lower in PBE0-D3(BJ), B2GP-PLYP-D3(BJ) and CCSD(T)."]}, "structures": [{"species": "YH(vinyl)2", "spin": "singlet", "in_ωB97X-D3(BJ)": {"parts": [{"part": "Y", "count": 1, "Hirshfeld_charge_e": 0.76}, {"part": "H", "count": 1, "distances_Å": {"Y–H": 2.007}, "Hirshfeld_charge_e": -0.27}, {"part": "vinyl", "count": 2, "distances_Å": {"Y–C": 2.298}, "Hirshfeld_charge_e": -0.24}], "angles_degrees": {"C–Y–C": [123], "C–Y–H": [117]}, "zero_point_energy_eV": 2.341, "atoms_Å": "Y 0.000 0.000 0.000; H 1.301 1.503 -0.280; C -1.534 0.550 -2.053; C -2.108 0.247 -0.882; H -0.442 0.748 -2.157; H -2.026 0.679 -3.016; H -3.187 0.113 -0.899; C 1.722 -1.944 -0.354; C 0.855 -2.028 0.662; H 1.863 -1.014 -0.952; H 2.407 -2.716 -0.703; H 0.832 -2.976 1.195"}}, {"species": "YH(vinyl)2⁺", "spin": "doublet", "⟨S²⟩_in_ωB97M-V": 0.76, "starts_relaxed": {"by the learned potential": 34, "by DFT": 4}, "in_ωB97X-D3(BJ)": {"parts": [{"part": "Y", "count": 1, "Hirshfeld_charge_e": 1.05, "Hirshfeld_spin": 0.31}, {"part": "H", "count": 1, "distances_Å": {"Y–H": 1.916}, "Hirshfeld_charge_e": -0.21, "Hirshfeld_spin": 0.01}, {"part": "vinyl", "count": 2, "distances_Å": {"Y–C": 2.562}, "Hirshfeld_charge_e": 0.08, "Hirshfeld_spin": 0.35}], "angles_degrees": {"C–Y–C": [32], "C–Y–H": [121]}, "zero_point_energy_eV": 2.491, "atoms_Å": "Y 0.000 0.000 0.000; H 1.291 0.909 -1.084; C -1.501 -0.534 -1.862; C -1.696 -1.626 -1.021; H -0.586 -0.429 -2.455; H -2.347 0.039 -2.221; H -2.700 -1.807 -0.648; C 0.703 -2.248 -0.677; C -0.661 -2.432 -0.465; H 1.075 -1.721 -1.562; H 1.424 -2.894 -0.193; H -0.965 -3.158 0.282"}}, {"species": "YH(vinyl)2⁻", "spin": "doublet", "⟨S²⟩_in_ωB97M-V": 0.75, "starts_relaxed": {"by the learned potential": 34, "by DFT": 3}, "in_ωB97X-D3(BJ)": {"parts": [{"part": "Y", "count": 1, "Hirshfeld_charge_e": 0.1, "Hirshfeld_spin": 0.9}, {"part": "H", "count": 1, "distances_Å": {"Y–H": 2.062}, "Hirshfeld_charge_e": -0.29, "Hirshfeld_spin": 0.01}, {"part": "vinyl", "count": 2, "distances_Å": {"Y–C": 2.346}, "Hirshfeld_charge_e": -0.4, "Hirshfeld_spin": 0.05}], "angles_degrees": {"C–Y–C": [107], "C–Y–H": [112]}, "zero_point_energy_eV": 2.31, "atoms_Å": "Y 0.000 0.000 0.000; H 1.398 1.188 -0.941; C -1.460 0.317 -2.315; C -2.031 -0.082 -1.171; H -0.391 0.601 -2.365; H -1.953 0.421 -3.286; H -3.094 -0.325 -1.226; C 1.671 -2.079 -0.694; C 0.739 -2.212 0.258; H 1.857 -1.111 -1.198; H 2.340 -2.862 -1.063; H 0.648 -3.204 0.704"}}], "run_times": ["ωB97X-D3(BJ) relaxations of a neutral species, with its vibrations, and its single points in four functionals and with spin–orbit coupling, and its ions at that structure, its Hartree–Fock orbitals and its dipole in small fields, in PySCF, 2 runs (11 to 12 atoms): 469 to 636 s each on 8 vCPUs (AMD EPYC).", "CCSD(T) in a quadruple-zeta basis, in PySCF, 12 runs (11 to 12 atoms): 141 to 1,122 s each on 16 vCPUs (AMD EPYC, Intel Xeon).", "search over the ions' shapes, conformers and spins, with the learned potential OrbMol-v2, 4 runs (5 to 12 atoms): 47 to 98 s each on 4 vCPUs (AMD EPYC).", "ωB97X-D3(BJ) relaxations of a cation, with its vibrations, and its single points in four functionals and with spin–orbit coupling, in PySCF, 2 runs (11 to 12 atoms): 507 to 663 s each on 8 vCPUs (Intel Xeon).", "ωB97X-D3(BJ) relaxations of an anion, with its vibrations, and its single points in four functionals and with spin–orbit coupling, in PySCF, 2 runs (11 to 12 atoms): 901 to 974 s each on 8 vCPUs (AMD EPYC, Intel Xeon).", "ωB97X-D3(BJ) relaxations of a neutral species, with its vibrations, and its single points in four functionals and with spin–orbit coupling, and its ions at that structure, its Hartree–Fock orbitals and its dipole in small fields, in PySCF, 3 runs (1 to 7 atoms): 6 to 628 s each on 4 vCPUs (AMD EPYC).", "CCSD(T) in a quadruple-zeta basis, in PySCF, 6 runs (1 to 5 atoms): 4 to 20 s each on 4 vCPUs (AMD EPYC).", "ωB97X-D3(BJ) relaxations of a cation, with its vibrations, and its single points in four functionals and with spin–orbit coupling, in PySCF, 3 runs (1 to 7 atoms): 4 to 260 s each on 4 vCPUs (AMD EPYC).", "ωB97X-D3(BJ) relaxations of an anion, with its vibrations, and its single points in four functionals and with spin–orbit coupling, in PySCF, 4 runs (1 to 7 atoms): 4 to 840 s each on 4 vCPUs (AMD EPYC).", "search over shapes, conformers and spins, with the learned potential OrbMol-v2 (7 atoms): 30 s on 4 vCPUs (AMD EPYC).", "CCSD(T) in a quadruple-zeta basis, in PySCF, 3 runs (7 atoms): 33 to 149 s each on 8 vCPUs (AMD EPYC, Intel Xeon)."]}